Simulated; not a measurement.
{"formula": "CaMg2S3", "space_group": "P-3m1", "property": "band gap", "method": {"name": "HSE06, without phonons or spin–orbit coupling, but for the values that name the coupling", "program": "dft", "known_error": "In our tests on 150 semiconductors to which it gave 1 to 4 eV, HSE06 missed the measured gap by 0.3 eV on average, and was up to about 1 eV too narrow in ionic ones."}, "structure": {"cell": {"a": 3.796, "c": 9.31}, "sites": [["Ca", "1a", 0, 0, 0], ["Mg", "2d", "1/3", "2/3", 0.3408], ["S", "1b", 0, 0, 0.5], ["S", "2d", "1/3", "2/3", 0.815]], "relaxed_in": "r²SCAN", "starting_structure": "a calculated one from the Open Quantum Materials Database"}, "values": {"band_gap_eV": 3.87, "gap_type": "indirect", "valence_top_at": "Γ", "conduction_bottom_at": "M", "least_direct_gap_eV": 4.49, "least_direct_gap_at": "Γ", "band_gap_with_spin_orbit_eV": 3.86}, "ground_state": {"method": "r²SCAN", "program": "dft", "energy_above_hull_meV_per_atom": 28, "band_gap_eV": 3.28, "magnetic_order": "none"}, "notes_on_the_results": {"notes": ["The gap with spin–orbit coupling is HSE06's, less the 0.01 eV that the coupling takes from the gap in r²SCAN on this structure."]}, "run_times": {"this_property": ["HSE06 single point with band energies (6 atoms, 50 k-points, bands at 2 k-points): 7 s on 16 vCPUs (AMD EPYC).", "r²SCAN+SOC single point with band energies (6 atoms, 72 k-points, with a search for the band edges over many further k-points): 6 s on 16 vCPUs (AMD EPYC).", "Together these used 3.5 vCPU-minutes.", "Of these, the runs added for a study of the band edges with spin–orbit coupling (methods run: r²SCAN+SOC) used 96 vCPU-seconds.", "A calculation may also rest on runs that weren't added for it."]}}